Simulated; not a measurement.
{"property": "capture of carriers at a defect's level", "host": "α-quartz SiO₂", "formula": "SiO2", "space_group": "P3_221", "defect": "Hf on a site of Si next to an interstitial Cu", "symbol": "Hf_Si–Cu_i", "level": "(+1/0)", "series": ["Capture at the levels of Hf_Si–Cu_i in α-quartz SiO₂", "Capture at the (+1/0) level of Hf_Si in α-quartz SiO₂, alone and with a neighbouring defect", "Capture at the (+1/0) level of Cu_i in α-quartz SiO₂, alone and with a neighbouring defect"], "method": "Every value is calculated by DFT, and not measured, in our plane-wave PAW DFT code. Each is under its method's name: the screened hybrid HSE06; DD-r²SCAN, which is r²SCAN with a share of 1/ε∞ = 0.417 of unscreened exact exchange; the middle-range hybrid HISS; or plain r²SCAN, whose gap is too narrow. The cell has 144 sites, on r²SCAN's lattice, with one mean-value k-point and smooth cutoffs centred on 510 eV (HSE06 and HISS) and 540 eV (DD-r²SCAN and r²SCAN). Each charge's start came from a search of many sites, shapes and spins in r²SCAN and HSE06, on an earlier build. HSE06 relaxed those starts. To find two states that a downhill path joins, one charge's structure is then given the other charge and relaxed. Each method relaxed both states at those spins, and followed each along the line through the minima, with closed shells kept unpolarised. Lower electronic states were searched for at both minima's structures, and not at the other points. The points take a looser SCF tolerance than the default, which moved a test's energy by under 0.2 meV. Where the carrier leaves its orbital on the defect, the difference of the two curves is extended as a straight line. Levels have Kumagai and Oba's correction (Phys. Rev. B 89, 195205), and count from that method's own band edges. The ions beyond the cell are added, as a second vibration that a point charge displaces, to the relaxation energies, Huang–Rhys factors, light, barriers and cross-sections. Cross-sections follow Alkauskas, Yan and Van de Walle (Phys. Rev. B 90, 075202), on each method's anharmonic curves. All take HSE06's electron–phonon coupling with the bands within 26 meV of the edge, uncorrected for the cell's charge, and a point charge's Sommerfeld factor at HSE06's harmonic mean mass. That analysis is by our own code. There is no spin–orbit coupling, dispersion term, vibrational entropy or narrowing of the gap by vibrations.", "lab_check": {"result": "This kind missed most of the marks that were set before it was compared with measurements. Only its levels passed. The figures are HSE06's, mostly for Si, Ge and GaN, and no gate oxide or silicon nitride was checked.", "levels": "Passed in HSE06 and DD-r²SCAN, and missed in the other two. 55 of 57 were found, and missed by 0.13 eV on average (10% of the gap), and by up to 0.67. DD-r²SCAN's missed by 0.13, HISS's by 0.18 and r²SCAN's by 0.28. Differences within a host missed by 0.14 eV, which is 90% of their mean size, though those over 0.2 eV had the right sign in 93% of pairs. The only three in oxides (Ga₂O₃ and ZnO) were all about 0.4 eV too shallow (34 to 71% of their depth). HSE06's gaps of GaN and AlN are 8% too narrow, and the other hybrids' 5 to 16% too wide. Oxides' gaps may be further off.", "relaxation_energies": "Missed. 20 were too large by 0.17 eV on average (53% of the measured mean), as an offset and not a factor, and the other hybrids' were larger still. In GaN about 0.07 eV of that comes from how the measured ones are defined. Changes within a host were good to 28%, and those over 0.1 eV had the right sign in 96% of pairs. Ten phonon energies were 37% too low, largely as they leave out the ions beyond the cell.", "light": "Missed. All 16 energies were too low, by 0.45 eV on average (17%; DD-r²SCAN's missed by 12% and HISS's by 11%) and by up to 1.3 in ZnO, though changes over 0.2 eV within a host all had the right sign. Ten widths in GaN were within 11% on average, but their order was unreliable.", "cross_sections": "Missed badly. 30 of 44 got a value. The 16 that release under three times their relaxation energy were off by a median factor of 10, and by up to 10⁵. The other 14 were off by a median factor of about 6,000, and by up to 10¹⁰ or more, nearly all too low, as were all 7 at attractive centres.", "barriers": "Missed. The cross-sections' own had a value for only 11, which missed by 0.02 eV on average, or as much as their size. Of the 16 classical barriers on the curves, 8 were under 0.1 eV, and the rest were 0.12 to 2.3 eV. So a high barrier or a small cross-section here doesn't show that the real capture is slow."}, "known_error": "A random sample, of 69 levels of 25 defects, was repeated in HSE06 in a cell about twice as large, at one k-point. In gaps over 2 eV the levels moved by 0.3% of the gap on average, the relaxation energies by 1.5% of their mean and the barriers by 5% of theirs. In narrower gaps those were 1.3%, 7% and 27%, the last mostly in a few cases. Cross-sections typically moved under twofold, but at worst by over 10⁵ (in Ge). By the later, fuller set of those repeats, about one in nine distances between the minima, and one in seven Huang–Rhys factors, moved by 10% or more. Searching 26 crossings in all coordinates changed their barriers by about 20% of their mean, and lowered 5 by over 0.1 eV. In a small cell, VASP's HSE06 repeated 172 sums of the two relaxation energies to 0.3% of their mean in the wider gaps, and to 0.5% in the narrower. In one more it ended in another electronic state, and was 55% higher. A barrier that rests on an extended curve is rough. Searching 61 defects again, with three times the random moves, found a lower state at 7 of their 183 stable charges (4%).", "definitions": "Q is the mass-weighted distance along the straight line from the higher charge's minimum (x = 0) to the lower's (x = 1). A charge's relaxation energy is its energy at the other's structure above its own minimum. Its phonon energy is from the cell's curvature along Q about that minimum, and its Huang–Rhys factor counts the phonons in its relaxation. A barrier on the curves is the least classical energy at which the two states meet, with the carrier at its band's edge. Tunnelling or a crossing off the line can make a real activation energy far lower, and a repulsive centre's field adds to it. Marcus's is (released − λ)²/4λ, for the mean relaxation energy λ, where the two are within twofold. A capture is inverted if it releases more than the final charge's relaxation energy. Light's energies are vertical ones, between the level and that band's edge. They're given where they lie in the gap and both charges keep the carrier on the defect, and don't show that it glows. A width is at half height, for a Gaussian. It takes one vibration along the line for all those in the cell, and so is narrower than they would give wherever soft and stiff ones both take part. A cross-section is for direct capture by many phonons alone, into one final structure, and is the coefficient over √(3kT/m), with the density-of-states mass. It leaves out capture through excited or hydrogen-like states, other vibrations, Auger capture and light, so a real one can be far larger. The carrier is taken to be in its band, though many oxides trap holes by themselves. A host's atom between the sites, with an empty site beside it, has sometimes just swung aside by about 1 Å, with its bonds whole. A small v is a vacancy.", "notes_with_values_in_HSE06_unless_they_name_another_method": ["Some of these results are doubtful; see the notes after them."], "band_gap_eV": {"HSE06": 7.82, "DD-r²SCAN": 10.58, "HISS": 8.97, "r²SCAN": 6.61}, "level_above_valence_band_eV": {"HSE06": 6.07, "DD-r²SCAN": 7.87, "HISS": 6.89, "r²SCAN": 5.07}, "distance_between_the_minima_u½Å": {"HSE06": 5.45, "DD-r²SCAN": 6.04, "HISS": 5.88, "r²SCAN": 5.36}, "longest_move_of_an_atom_Å": {"HSE06": 0.54, "DD-r²SCAN": 0.58, "HISS": 0.57, "r²SCAN": 0.53}, "part_of_each_relaxation_energy_from_ions_beyond_the_cell_eV": 0.33, "states": [{"charge": 1, "net_spin_μB": 0, "structure_in_HSE06": "One Hf lies 0.39 Å from a 4-fold site of Si, with 4 O at 1.90 to 1.97 Å. One Cu lies between the sites, with 4 O at 2.06 to 2.13 Å. Those two atoms are 2.76 Å apart.", "relaxation_energy_eV": {"HSE06": 2.34, "DD-r²SCAN": 2.59, "HISS": 2.54, "r²SCAN": 2.27}, "phonon_energy_meV": {"HSE06": 31, "DD-r²SCAN": 30, "HISS": 30, "r²SCAN": 31}, "Huang_Rhys_factor": {"HSE06": 68.0, "DD-r²SCAN": 79.0, "HISS": 76.0, "r²SCAN": 65.0}}, {"charge": 0, "net_spin_μB": 1, "structure_in_HSE06": "One Hf lies on a 4-fold site of Si, with 4 O at 1.93 to 1.98 Å and 1 Cu at 2.61 Å. One Cu lies between the sites, with 4 O at 2.14 to 2.65 Å, 1 Hf at 2.61 Å and 1 Si at 2.74 Å. Those two atoms are 2.61 Å apart.", "relaxation_is_a_rough_one_from_an_extended_curve_in": "HSE06 and r²SCAN", "relaxation_energy_eV": {"HSE06": 1.93, "DD-r²SCAN": 1.78, "HISS": 1.7, "r²SCAN": 1.8}, "phonon_energy_meV": {"HSE06": 23, "DD-r²SCAN": 23, "HISS": 23, "r²SCAN": 23}, "Huang_Rhys_factor": {"HSE06": 71.0, "DD-r²SCAN": 65.0, "HISS": 61.0, "r²SCAN": 67.0}}], "electron_capture": {"reaction": "Hf_Si–Cu_i(+1) + e⁻ → Hf_Si–Cu_i(0)", "centre": "attractive", "energy_released_eV": {"HSE06": 1.76, "DD-r²SCAN": 2.71, "HISS": 2.08, "r²SCAN": 1.54}, "barrier_rests_on_an_extended_curve_in": "HSE06 and r²SCAN", "barrier_on_the_curves_eV": {"HSE06": 0.01, "DD-r²SCAN": "not found, as the level stops moving", "HISS": "not found, as the level stops moving", "r²SCAN": 0.01}, "Marcus's_barrier_eV": {"HSE06": 0.02, "DD-r²SCAN": 0.03, "HISS": 0.0, "r²SCAN": 0.03}, "emitted_light_eV": {"DD-r²SCAN": 0.94, "HISS": 0.38}, "absorbed_light_that_frees_the_carrier_eV": {"HSE06": 4.09, "DD-r²SCAN": 5.3, "HISS": 4.63, "r²SCAN": 3.81}, "doubts_on_the_cross_section": "A value over 8.7e-14 cm² passes what s-wave scattering allows at 300 K, so it only shows that the capture is very fast.", "direct_multiphonon_cross_section_at_300_K_cm²": {"HSE06": 8.3e-12, "r²SCAN": 6.6e-12}, "in_HSE06": {"coupling_eV_per_u½Å": 0.099, "coupling_taken_at": "Hf_Si–Cu_i(0)", "Sommerfeld_factor_at_300_K": 25.0, "coefficient_at_300_K_cm³_per_s": 0.00014, "cross_section_cm²": {"150 K": 1.9e-11, "450 K": 5e-12}, "its_activation_energy_near_300_K_eV": -0.03}}, "hole_capture": {"reaction": "Hf_Si–Cu_i(0) + h⁺ → Hf_Si–Cu_i(+1)", "centre": "neutral", "energy_released_eV": {"HSE06": 6.07, "DD-r²SCAN": 7.87, "HISS": 6.89, "r²SCAN": 5.07}, "barrier_on_the_curves_eV": {"HSE06": "over 2.5", "DD-r²SCAN": "over 2.5", "HISS": "over 2.5"}, "Marcus's_barrier_eV": {"HSE06": 1.81, "DD-r²SCAN": "over 2.5", "HISS": "over 2.5", "r²SCAN": 1.13}, "emitted_light_eV": {"HSE06": 3.73, "DD-r²SCAN": 5.28, "HISS": 4.34, "r²SCAN": 2.8}, "its_width_at_0_K_eV": {"HSE06": 0.64, "DD-r²SCAN": 0.65, "HISS": 0.65, "r²SCAN": 0.63}, "absorbed_light_that_frees_the_carrier_eV": {"DD-r²SCAN": 9.64, "HISS": 8.59}, "direct_multiphonon_cross_section_at_300_K_cm²": {"HSE06": "under 1e-24", "DD-r²SCAN": "under 1e-24", "HISS": "under 1e-24", "r²SCAN": "under 1e-24"}, "in_HSE06": {"coupling_eV_per_u½Å": 0.014, "coupling_taken_at": "Hf_Si–Cu_i(0)", "Sommerfeld_factor_at_300_K": 1.0}}, "agreement_between_methods": {"the_level_lies": {"in the gap's upper half": "HSE06, DD-r²SCAN, HISS and r²SCAN"}, "the_lower_barrier_on_the_curves_is": {"the electron's": "HSE06 and r²SCAN"}, "the_electron's_capture_is": {"not inverted": "HSE06 and r²SCAN", "inverted": "DD-r²SCAN and HISS"}, "the_hole's_capture_is": {"inverted": "HSE06, DD-r²SCAN, HISS and r²SCAN"}, "range_of_λ_among_the_hybrids_as_percent_of_its_mean": 3}, "atoms_in_HSE06": {"orbital_that_takes_the_carrier": "By Löwdin's projections at x = 0.4 and one k-point, which can make like atoms differ, it has 42% on Cu1 (mostly s), 21% on Hf1 (mostly s), 7% on O4 (mostly p) and 7% on O3 (mostly p), and 2% on the half of the atoms that is furthest from the defect.", "bonds_and_near_distances_that_change_most_Å_from_+1_to_0": ["O3–Cu1 2.069 → 2.651", "O4–Cu1 2.060 → 2.552", "Hf1–Cu1 2.762 → 2.613", "O5–Cu1 2.128 → 2.174", "O4–Si2 1.626 → 1.589", "Si1–O3 1.627 → 1.589"], "columns": "atom | place at x = 0, in Å from the defect's middle | move to x = 1, in Å | moments at x = 0 and 1, in μB | Bader charges likewise", "nearest_atoms": ["Hf1 | -1.38 -0.01 0.00 | 0.19 0.02 -0.03 | 0.00 0.26 | 2.71 2.58", "Cu1 | 1.38 0.01 0.00 | 0.04 0.00 0.04 | 0.00 0.36 | 0.74 0.25", "O1 | -2.39 1.38 0.81 | 0.15 0.07 -0.09 | 0.00 0.01 | -1.49 -1.51", "O2 | -2.42 -1.37 -0.82 | 0.14 -0.04 0.07 | 0.00 0.01 | -1.49 -1.51", "O3 | -0.08 0.71 -1.28 | -0.35 0.07 -0.40 | 0.00 0.09 | -1.49 -1.54", "O4 | -0.06 -0.74 1.27 | -0.36 -0.07 0.34 | 0.00 0.09 | -1.49 -1.53", "O5 | 3.09 -1.08 -0.65 | 0.07 -0.02 -0.01 | 0.00 0.02 | -1.65 -1.67", "Si1 | 0.47 2.11 -1.92 | -0.12 0.02 -0.08 | 0.00 0.02 | 3.34 3.33", "Si2 | 0.48 -2.14 1.88 | -0.13 -0.01 0.07 | 0.00 0.02 | 3.34 3.33", "O6 | -0.52 2.58 -3.08 | 0.00 0.24 -0.10 | 0.00 0.00 | -1.67 -1.67"]}, "curves_in_HSE06": {"columns": "x | Q in u½Å | the cell's energy in eV above its own minimum, of Hf_Si–Cu_i(+1) | of Hf_Si–Cu_i(0). Brackets mark a point that the curve leaves out, as one charge's electrons are changing their state there or before it, and a dash one that wasn't obtained.", "points": ["-0.71 | -3.86 | 2.654 | –", "-0.55 | -3.01 | 1.444 | –", "-0.39 | -2.12 | 0.638 | (1.587)", "-0.23 | -1.23 | 0.192 | (1.305)", "0.00 | 0.00 | 0.000 | (1.153)", "0.20 | 1.09 | 0.117 | (0.927)", "0.40 | 2.18 | 0.418 | 0.592", "0.60 | 3.27 | 0.851 | 0.283", "0.80 | 4.36 | 1.384 | 0.074", "1.00 | 5.45 | 2.005 | 0.000", "1.28 | 6.96 | 3.014 | 0.156", "1.54 | 8.39 | 4.153 | 0.615", "1.80 | 9.82 | 5.520 | 1.413", "2.07 | 11.29 | 7.191 | 2.610"]}, "host_crystal": {"primitive_cell_Å": ["4.9192 0.0000 0.0000", "-2.4596 4.2602 0.0000", "0.0000 0.0000 5.4160"], "supercell_matrix": [[-2, 1, 0], [-2, -3, 0], [2, 1, 2]], "nearest_image_Å": 13, "means_over_directions_in_r²SCAN": {"optical_permittivity": 2.4, "static_permittivity": 4.5, "mean_longitudinal_optical_phonon_meV": 124}, "masses_of_one_band_and_valley_in_HSE06": {"electron": {"density_of_states": 0.49, "harmonic_mean": 0.49}, "hole": {"density_of_states": 4.2, "harmonic_mean": 3.0}}}, "notes_on_the_results": {"notes_with_values_in_HSE06_unless_they_name_another_method": ["Hf_Si–Cu_i(0) is never the lowest charge (a negative U), by at least 0.55 eV: +1 and -1 are equal at 5.51 eV from the valence band's edge.", "In HSE06 and r²SCAN the curves leave out one or more points at or between the minima, from where the energy or slope breaks from their trend, so barriers beyond that are less sure.", "In DD-r²SCAN and HISS the level stops moving along the line before it reaches the conduction band. An excited state, which an extended curve may follow, or other motions could still take it there, so this doesn't show that electrons are captured slowly.", "In DD-r²SCAN and HISS the carrier changes its orbital on the defect between the minima. The curves keep to one orbital, so barriers beyond that change are less sure.", "A level that involves a strongly relaxed state can depend on the cell. "]}, "run_times": ["HSE06 relaxation and search for lower electronic states in our DFT code, 3 runs (145 atoms): 18 to 21 s each on one H100.", "HSE06 in our DFT code: both charges' relaxations, the points of both curves, and the searches for lower electronic states (145 atoms): 130 s on one H100.", "HSE06 relaxation of the perfect supercell, and band edges in the primitive cell, in our DFT code (144 atoms): 15 s on one H200.", "HSE06 electron–phonon couplings with the band edges in our DFT code (145 atoms): 133 s on one H100.", "DD-r²SCAN in our DFT code: both charges' relaxations, the points of both curves, and the searches for lower electronic states (145 atoms): 207 s on one H100.", "DD-r²SCAN relaxation of the perfect supercell, and band edges in the primitive cell, in our DFT code (144 atoms): 14 s on one H200.", "HISS in our DFT code: both charges' relaxations, the points of both curves, and the searches for lower electronic states (145 atoms): 182 s on one H100.", "HISS relaxation of the perfect supercell, and band edges in the primitive cell, in our DFT code (144 atoms): 24 s on one H200.", "r²SCAN in our DFT code: both charges' relaxations, the points of both curves, and the searches for lower electronic states (145 atoms): 564 s on 32 vCPUs (Intel Xeon 6975P-C).", "r²SCAN relaxation of the perfect supercell, and band edges in the primitive cell, in our DFT code (144 atoms): 10 s on 32 vCPUs (AMD EPYC)."]}